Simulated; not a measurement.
{"material": "Pnma Pd₃B(001) on Pm-3n Nb₃Te(110)", "family": "joints between two conductors", "design": {"substrate": "Nb3Te", "film": "Pd3B", "fit": 1}, "method": "One abrupt interface between two stoichiometric slabs in vacuum, at 0 K, with the film strained to the substrate. Indices are on the axes of each space group's standard setting. Each crystal was relaxed beforehand in r²SCAN+rVV10 in VASP. The learned potential PET-MAD ranked its faces and endings, and with D3 chose the arrangement, and but for magnetic metals and some other magnets set the film's thinning and inner displacements and each slab's far face, which DFT holds as they are. r²SCAN+rVV10 in our DFT code (PAW, 480 eV, dipole correction) relaxed up to 6 Å on each side of the interface, and the same atoms of each slab alone, for up to three pairs of endings. The values are those of the pair with the highest work of separation less the cost of its two cuts, which is the potential's less what the bare slabs gain in DFT.", "check_against_measurements": {"summary": "The works were compared with published values for 30 pairs. The 6 pairs of solid elements, whose values rest on estimated surface energies, were 0.27 J/m² off (root mean square), but the 24 of a metal on a carbide, nitride or boride, mostly measured as liquid drops and then raised by 28% (the median by which the solid metals' calculated surface energies exceed their liquids' measured surface tensions), were 1.3 J/m² too high on average, and their differences hardly beat predicting none (1.15 against 1.26 J/m²). The work functions of 41 faces, nearly all of elements, were 0.31 eV off, and 0.11 eV too low on average. Works between other compounds, and the distance, are unchecked. About a fifth of the library was added after this comparison: most of its magnets, ordered alloys and semimetals, every crystal of over 24 atoms, and those with Pr, Nd or a noble gas.", "properties": {"work of separation": {"bar": "missed, with an error in a change of 1.18 J/m², against a bar of 0.45 and 1.44 for predicting no change", "least_change_taken_as_resolved": "1.45 J/m²"}, "contact potential": {"bar": "missed, with an error in a change of 0.41 eV, against a bar of 0.30 and 0.82 for predicting no change", "least_change_taken_as_resolved": "0.45 eV"}}}, "warnings": ["Nothing tests how far the two crystals would react in time, or whether this interface could be grown. Other faces, endings or oxygen contents can give very different values."], "substrate": {"formula": "Nb3Te", "space_group": "Pm-3n", "lattice_lengths_A": [5.254, 5.254, 5.254], "face": "(110)", "cells_in_the_ending": 1, "outer_planes_before_relaxing": "Nb₂, Nb₂ at 0.9 Å, Nb₂ at 1.9 Å, Te₂ at 2.8 Å", "on_the_relaxed_bare_face": "each element's outermost atom lies at a depth of 0.0 Å for Nb and 2.7 Å for Te", "bare_work_function_eV": 3.61}, "film": {"formula": "Pd3B", "space_group": "Pnma", "lattice_lengths_A": [5.474, 7.608, 4.852], "face": "(001)", "cells_in_the_ending": 1, "outer_planes_before_relaxing": "B, Pd₃ at 0.5 Å, Pd₃ at 1.3 Å, B at 1.8 Å", "on_the_relaxed_bare_face": "each element's outermost atom lies at a depth of 0.0 Å for B and 0.1 Å for Pd", "note": "The lattice lengths are the unstrained crystal's, and the bare levels the strained film's.", "bare_work_function_eV": 5.0}, "fit": "1 cell of Pd₃B(001) on 1 of Nb₃Te(110), with [100] along [001], in 39.0 Å² and 72 atoms; the film is strained by −2.4% and −4.0% in the plane and +4.0% along its normal", "values": {"work_of_separation_J_per_m2": 4.63, "shortest_distance_across_A": 2.33, "contact_potential_eV": 1.39}, "standard_errors": {}, "definitions": {"work_of_separation_J_per_m2": "The energy to part the interface into two relaxed slabs, with the film still strained.", "shortest_distance_across_A": "The shortest distance between an atom of the substrate and one of the film.", "contact_potential_eV": "The film's work function less the substrate's, on the bare faces that join."}, "search": ["the learned potential PET-MAD, with D3's dispersion, relaxed 30 placings of 3 pairs of endings, and has a work of separation of 5.07 J/m² for this one", "Nb₃Te ends, before relaxing and in one cell of its face, in Nb₂, Nb₂ at 0.9 Å, Nb₂ at 1.9 Å, Te₂ at 2.8 Å", "Pd₃B ends, before relaxing and in one cell of its face, in B, Pd₃ at 0.5 Å, Pd₃ at 1.3 Å, B at 1.8 Å"], "other_endings": [], "bonding": "shortest distance across 2.33 Å (B–Nb, the film's atom first); contacts within 1.17 times their covalent radii and 0.7 Å of both atoms' shortest: B–Nb 12.8 per nm² at 2.33–2.82 Å, Pd–Nb 38.4 per nm² at 2.60–3.15 Å", "structure": {"cell_A": [[5.254, 0.0, 0.0], [0.0, 7.43, 0.0], [0.0, 0.0, 40.32]], "symbols": "Te Te Nb Nb Nb Nb Nb Nb Te Te Nb Nb Nb Nb Nb Nb Te Te Nb Nb Nb Nb Nb Nb Te Te Nb Nb Nb Nb Nb Nb B Pd Pd Pd Pd Pd Pd B B Pd Pd Pd Pd Pd Pd B B Pd Pd Pd Pd Pd Pd B B Pd Pd Pd Pd Pd Pd B B Pd Pd Pd Pd Pd Pd B", "substrate_atoms": 32, "positions_from_the_learned_potential_A": [[0.0, 0.01, 6.98], [2.62, 3.7, 6.99], [2.63, 6.59, 7.96], [5.25, 4.56, 7.96], [1.31, 1.86, 8.9], [3.94, 1.86, 8.9], [2.63, 4.69, 9.74], [5.25, 6.46, 9.74], [0.0, 3.72, 10.7], [2.63, 0.0, 10.7], [2.63, 2.78, 11.6], [5.25, 0.93, 11.6], [1.31, 5.57, 12.54], [3.94, 5.57, 12.54], [2.63, 0.93, 13.47], [0.0, 2.79, 13.47], [0.0, 0.0, 14.4], [2.63, 3.71, 14.4], [2.63, 6.5, 15.33], [0.0, 4.64, 15.33], [1.31, 1.86, 16.24], [3.94, 1.87, 16.24], [2.63, 4.64, 17.19], [5.25, 6.5, 17.18], [0.02, 3.73, 18.12], [2.61, 0.01, 18.09], [2.64, 2.74, 19.05], [5.24, 0.96, 19.01], [1.29, 5.64, 20.02], [3.95, 5.6, 19.87], [2.53, 0.79, 20.88], [0.1, 2.78, 20.89], [2.73, 0.05, 33.34], [5.12, 3.76, 33.27], [1.28, 6.09, 33.26], [1.28, 1.42, 33.26], [3.95, 6.1, 32.54], [3.95, 1.42, 32.54], [2.48, 3.76, 32.35], [0.21, 0.04, 31.93], [4.31, 3.76, 31.38], [2.08, 0.04, 30.87], [0.6, 5.1, 30.75], [0.61, 2.42, 30.75], [3.24, 5.11, 29.97], [3.24, 2.41, 29.96], [4.71, 0.04, 29.88], [1.71, 3.76, 29.38], [2.86, 0.05, 28.85], [5.11, 3.76, 28.36], [1.32, 6.13, 28.25], [1.32, 1.39, 28.26], [3.94, 6.1, 27.4], [3.96, 1.37, 27.51], [2.47, 3.79, 27.37], [0.25, 0.02, 26.89], [4.33, 3.98, 26.34], [2.1, 0.12, 25.83], [0.62, 5.19, 25.67], [0.61, 2.49, 25.78], [3.14, 5.17, 24.72], [3.3, 2.53, 25.1], [4.73, 0.06, 24.91], [1.69, 3.68, 24.36], [2.78, 7.39, 23.85], [0.02, 4.01, 23.21], [1.3, 6.38, 22.76], [1.5, 1.66, 23.26], [3.96, 6.26, 22.41], [4.16, 1.52, 22.82], [2.66, 3.76, 21.68], [0.03, 0.13, 21.18]], "relaxed_positions_A": [[0.0, 0.01, 6.98], [2.62, 3.7, 6.99], [2.63, 6.59, 7.96], [5.25, 4.56, 7.96], [1.31, 1.86, 8.9], [3.94, 1.86, 8.9], [2.63, 4.69, 9.74], [5.25, 6.46, 9.74], [0.0, 3.72, 10.7], [2.63, 0.0, 10.7], [2.63, 2.78, 11.6], [5.25, 0.93, 11.6], [1.31, 5.57, 12.54], [3.94, 5.57, 12.54], [2.63, 0.93, 13.47], [0.0, 2.79, 13.47], [0.0, 0.0, 14.4], [2.63, 3.71, 14.4], [2.63, 6.5, 15.33], [0.0, 4.64, 15.33], [1.31, 1.85, 16.25], [3.93, 1.86, 16.25], [2.63, 4.63, 17.21], [5.24, 6.5, 17.21], [0.01, 3.71, 18.1], [2.61, 0.0, 18.11], [2.62, 2.75, 19.09], [5.24, 0.99, 19.07], [1.26, 5.6, 20.0], [3.92, 5.56, 19.87], [2.46, 0.74, 20.91], [0.08, 2.94, 20.92], [2.78, 0.09, 33.35], [5.17, 3.81, 33.28], [1.34, 6.14, 33.28], [1.34, 1.47, 33.28], [4.0, 6.15, 32.55], [4.0, 1.47, 32.55], [2.53, 3.81, 32.37], [0.27, 0.09, 31.94], [4.36, 3.81, 31.4], [2.14, 0.09, 30.89], [0.66, 5.15, 30.76], [0.66, 2.46, 30.76], [3.29, 5.16, 29.98], [3.3, 2.46, 29.98], [4.77, 0.09, 29.89], [1.77, 3.81, 29.39], [2.91, 0.1, 28.87], [5.16, 3.81, 28.37], [1.38, 6.18, 28.27], [1.38, 1.44, 28.27], [4.0, 6.16, 27.43], [4.01, 1.42, 27.5], [2.54, 3.83, 27.38], [0.3, 0.09, 26.9], [4.4, 3.96, 26.34], [2.15, 0.14, 25.85], [0.66, 5.21, 25.68], [0.7, 2.53, 25.79], [3.18, 5.2, 24.78], [3.36, 2.56, 25.07], [4.8, 0.09, 24.9], [1.81, 3.68, 24.21], [2.84, 7.33, 23.85], [-0.03, 3.93, 23.32], [1.36, 6.25, 22.77], [1.5, 1.57, 23.3], [4.03, 6.19, 22.4], [4.15, 1.46, 22.77], [2.6, 3.75, 21.82], [0.05, 0.13, 21.24]], "largest_force_eV_per_A": 0.052}, "run_times": ["structure search with the learned potential PET-MAD and D3 (72 atoms): 188 s on 16 vCPUs (AMD EPYC).", "r²SCAN+rVV10 relaxation of a slab in our DFT code, 3 runs (32 to 72 atoms): 37 to 174 s each on 16 vCPUs (AMD EPYC).", "r²SCAN+rVV10 single point of a slab in our DFT code, 3 runs (32 to 72 atoms): 30 to 158 s each on 16 vCPUs (AMD EPYC, Intel Xeon)."]}